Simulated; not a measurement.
{"formula": "TaCoSn", "space_group": "F-43m", "property": "point defect", "of": {"defect": "Sn vacancy"}, "method": {"name": "DD-RSH-CAM supercell at one k-point, with the atoms held where r²SCAN left them after a search in PBEsol, and corrected for its size", "program": "VASP 6.6.1, with our DFT code for the band gap and the permittivities, and pydefect 0.10.1 for the correction"}, "notes": ["The remaining notes are on the crystal's structure and ground state.", "In an intermetallic compound, boride, carbide or silicide of a transition metal, the gap in r²SCAN can be too wide as well as too narrow."], "caution": "Some of these results are doubtful; see the notes after them.", "values": {"stable_charges": null, "transition_levels": null}, "structure": {"cell": {"a": 5.919}, "sites": [["Ta", "4a", 0, 0, 0], ["Co", "4c", 0.25, 0.25, 0.25], ["Sn", "4b", 0.5, 0.5, 0.5]], "relaxed_in": "r²SCAN", "starting_structure": "a calculated one from the Materials Cloud three-dimensional crystals database, as copied in the data set Massive Atomic Diversity"}, "ground_state": {"method": "r²SCAN", "program": "our DFT code", "energy_above_hull_meV_per_atom": 0, "magnetic_order": "none"}, "notes_on_the_results": {"notes": ["Charges from +2 to −4 were calculated, in a supercell of 48 atoms whose images lie 10.3 Å apart. There, at one mean-value k-point, away from Γ, VASP relaxed 19 defect structures with PBEsol, and then, with r²SCAN, the best at each charge that the defect held. A relaxation stops, often at its first step in the second functional, once it is predicted to gain under 4 meV more in the first or 8 meV in the second, and that gain is counted. One that runs out of steps may have up to 50 meV left. The size correction (after Kumagai and Oba) uses a static permittivity of 29.", "VASP then ran DD-RSH-CAM on six of the defect's structures and on the perfect cell, with the atoms held. Those are the states that were stable in r²SCAN or might become so, and the hybrid hasn't tested any other charge. The valence-band top is the perfect cell's highest level, moved by r²SCAN's step from its k-point to the true top, and the gap of 1.1 eV is DD-RSH-CAM's by our DFT code. These values leave out spin–orbit coupling, which narrows the ground state's gap by 0.02 eV. DD-RSH-CAM's share of exact exchange falls from 100% at short range to 5% at long range, which is the inverse of the crystal's electronic permittivity, and is half way between at 0.3 Å. Where a band edge is made of d levels whose shell isn't full, DD-RSH-CAM's gap can be far too wide: by 1 to 3 eV in the monoxides from MnO to NiO (Liu et al., 2020, J. Phys.: Condens. Matter 32, 015502). In our tests it is 0.7 eV too wide in TiO₂, whose shell is empty, and in LiCoO₂, whose cobalt has no moment, it is 6.5 eV where HSE06 gives 4.2.", "Its levels in DD-RSH-CAM aren't settled, since not every run finished soundly.", "Counting from the valence-band top, the study from r²SCAN's energies, in HSE06's gap of 1.5 eV, has (+2/0) unsettled at 0.84 eV; (0/−1) at 1.01 eV; (−1/−2) at 1.16 eV; (−2/−3) at 1.24 eV; (−3/−4) at 1.34 eV. That puts (0/−1) 0.52 eV, (−1/−2) 0.36 eV, (−2/−3) 0.29 eV and (−3/−4) 0.19 eV below HSE06's conduction-band bottom. Not all of that study's levels are settled.", "These further numbers aren't settled. By DD-RSH-CAM's own states, at +2, −1, −2 and −4, the charge is −1 throughout the gap. The energy of so spread an electron depends on the cell. At its one k-point, the perfect crystal's lowest empty level lies 0.31 eV above the conduction-band bottom, and the electron gains up to 0.11 eV by exchange with itself."], "on_the_method": {"known_error": "This sort of defect wasn't checked systematically, but donors' levels deeper than 0.1 eV were 0.4 eV from measured ones on average, and anion vacancies' 0.2 eV."}}, "run_times": {"this_property": ["Our DFT code, r²SCAN DFPT permittivity and Born charges with their ground state (3 atoms, 7×7×7 k-mesh, further k-points of its own for the field's response): 11 s on 4 vCPUs (AMD EPYC).", "Our DFT code, RPA@r²SCAN dielectric matrix at one q-point with its ground state (3 atoms, 2×2×2 k-mesh, 465 empty bands, 150 eV screening cutoff): 4 s on 4 vCPUs (Intel Xeon).", "Our DFT code, DD-RSH-CAM single point (3 atoms, 7×7×7 k-mesh): 26 s on 16 vCPUs (Intel Xeon).", "Our DFT code, DD-RSH-CAM's screened stand-in single point with band energies (3 atoms, 7×7×7 k-mesh, bands at 4 k-points): 51 s on 16 vCPUs (Intel Xeon).", "Our DFT code, r²SCAN single point (3 atoms, 6×6×6 k-mesh): 5 s on 4 vCPUs (Intel Xeon).", "Our DFT code, HSE06 single point with band energies (3 atoms, 7×7×7 k-mesh, bands at 4 k-points): 23 s on 16 vCPUs (Intel Xeon).", "Our DFT code, r²SCAN single point with band energies (3 atoms, 7×7×7 k-mesh, bands at 4 k-points): 5 s on 4 vCPUs (Intel Xeon).", "Our DFT code, r²SCAN DFPT Γ-point phonons, permittivity and Born charges with their ground state (3 atoms, 7×7×7 k-mesh, further k-points of its own for the field's response): 10 s on 4 vCPUs (Intel Xeon).", "pydefect, finite-size charge corrections, 28 runs: 1 to 4 s each on 4 vCPUs, summing to 56 s.", "Its runs, timed or not, include those on the perfect crystal, and the semilocal search for the defect's structures."]}}